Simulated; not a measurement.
{"formula": "Ba2YScO5", "space_group": "Cmc2_1", "property": "Raman spectrum", "method": {"name": "harmonic modes at Γ, from force constants, Born charges and Raman tensors by perturbation theory in r²SCAN, with Placzek's formula for a powder's areas at 532 nm and 300 K, off resonance", "program": "The DFT code, with our own scripts for the modes, their symmetries and their areas", "known_error": "In our tests on 40 insulators, half of 110 measured Raman lines were met within 1.4%, and nine in ten within 7%; the line of largest area was the one that is measured strongest in 8 of 10 crystals (whose spectra we took from memory), and no efficiency was set against a measured one."}, "notes": ["Strongest means of largest area. Widths aren't calculated, and a narrow line may stand taller.", "Only a few kinds of bond are examined in naming a mode's motion, so it may also stretch others.", "Polar modes are given at their transverse frequencies, with only the Raman area that is scattered within about 15 cm⁻¹ of those. Their longitudinal and oblique waves scatter at other frequencies, and are left out of the lines, the total and the shares.", "Stability away from Γ wasn't calculated.", "The remaining notes are on the crystal's structure and ground state.", "The gap in r²SCAN is typically 20 to 30% too narrow, by our tests."], "structure": {"cell": {"a": 3.592, "b": 14.091, "c": 11.772}, "sites": [["Ba", "4a", 0, 0.0973, 0], ["Ba", "4a", 0, 0.1484, 0.3824], ["Y", "4a", 0, 0.2147, 0.6642], ["Sc", "4a", 0, 0.4754, 0.23], ["O", "4a", 0, 0.0504, 0.6549], ["O", "4a", 0, 0.2772, 0.0373], ["O", "4a", 0, 0.3215, 0.2793], ["O", "4a", 0, 0.375, 0.686], ["O", "4a", 0, 0.4906, 0.8917]], "relaxed_in": "r²SCAN", "starting_structure": "a calculated one from the Alexandria database"}, "values": {"lines_allowed_by_symmetry": 51, "strongest_line_cm-1": 55, "strongest_line_percent_of_area": 15, "strongest_line_efficiency_1e-9_per_cm_per_sr": 39, "total_efficiency_1e-9_per_cm_per_sr": 260, "lines": [{"frequency_cm-1": 54, "symmetry": "A2", "area_percent_of_strongest": 2, "kinetic_energy_and_motion": "Ba 69%, Y 17%"}, {"frequency_cm-1": 55, "symmetry": "A1", "area_percent_of_strongest": 100, "kinetic_energy_and_motion": "Ba 79%"}, {"frequency_cm-1": 55, "symmetry": "A2", "area_percent_of_strongest": 1, "kinetic_energy_and_motion": "Ba 74%"}, {"frequency_cm-1": 75, "symmetry": "B1", "area_percent_of_strongest": "<1", "kinetic_energy_and_motion": "Ba 98%"}, {"frequency_cm-1": 78, "symmetry": "A1", "area_percent_of_strongest": 13, "kinetic_energy_and_motion": "Ba 36%, Y 27%, Sc 20%"}, {"frequency_cm-1": 85, "symmetry": "B1", "area_percent_of_strongest": 16, "kinetic_energy_and_motion": "Y 40%, Ba 39%, O 17%"}, {"frequency_cm-1": 87, "symmetry": "B2", "area_percent_of_strongest": 3, "kinetic_energy_and_motion": "Ba 91%"}, {"frequency_cm-1": 90, "symmetry": "A1", "area_percent_of_strongest": 25, "kinetic_energy_and_motion": "Ba 83%"}, {"frequency_cm-1": 91, "symmetry": "A2", "area_percent_of_strongest": 16, "kinetic_energy_and_motion": "Ba 51%, Y 30%"}, {"frequency_cm-1": 111, "symmetry": "B2", "area_percent_of_strongest": 13, "kinetic_energy_and_motion": "Ba 58%, Y 31%"}, {"frequency_cm-1": 121, "symmetry": "B2", "area_percent_of_strongest": 1, "kinetic_energy_and_motion": "Ba 77%, Y 15%"}, {"frequency_cm-1": 139, "symmetry": "B2", "area_percent_of_strongest": 2, "kinetic_energy_and_motion": "Ba 52%, Sc 19%, O 17%"}, {"frequency_cm-1": 148, "symmetry": "A1", "area_percent_of_strongest": 5, "kinetic_energy_and_motion": "Ba 38%, O 36%"}, {"frequency_cm-1": 154, "symmetry": "B2", "area_percent_of_strongest": 2, "kinetic_energy_and_motion": "Y 41%, Ba 27%, O 18%"}, {"frequency_cm-1": 169, "symmetry": "A1", "area_percent_of_strongest": 3, "kinetic_energy_and_motion": "Ba 67%"}, {"frequency_cm-1": 175, "symmetry": "B1", "area_percent_of_strongest": 2, "kinetic_energy_and_motion": "Y 38%, O 30%, Sc 30%"}, {"frequency_cm-1": 178, "symmetry": "A2", "area_percent_of_strongest": 4, "kinetic_energy_and_motion": "Sc 35%, Y 35%, O 30%"}, {"frequency_cm-1": 183, "symmetry": "A1", "area_percent_of_strongest": 5, "kinetic_energy_and_motion": "O 37%, Y 31%, Ba 20%"}, {"frequency_cm-1": 189, "symmetry": "B2", "area_percent_of_strongest": 5, "kinetic_energy_and_motion": "Sc 48%, O 21%, Ba 20%"}, {"frequency_cm-1": 221, "symmetry": "A1", "area_percent_of_strongest": 9, "kinetic_energy_and_motion": "O 76%"}, {"frequency_cm-1": 231, "symmetry": "B1", "area_percent_of_strongest": 3, "kinetic_energy_and_motion": "O 81%"}, {"frequency_cm-1": 236, "symmetry": "A2", "area_percent_of_strongest": "<1", "kinetic_energy_and_motion": "O 91%"}, {"frequency_cm-1": 238, "symmetry": "A1", "area_percent_of_strongest": 27, "kinetic_energy_and_motion": "O 69%, Sc 27%; stretches Sc–O"}, {"frequency_cm-1": 239, "symmetry": "B2", "area_percent_of_strongest": 7, "kinetic_energy_and_motion": "O 86%"}, {"frequency_cm-1": 239, "symmetry": "A2", "area_percent_of_strongest": "<1", "kinetic_energy_and_motion": "O 90%"}, {"frequency_cm-1": 248, "symmetry": "B2", "area_percent_of_strongest": 10, "kinetic_energy_and_motion": "O 62%, Sc 27%"}, {"frequency_cm-1": 250, "symmetry": "B1", "area_percent_of_strongest": 4, "kinetic_energy_and_motion": "O 95%"}, {"frequency_cm-1": 265, "symmetry": "B1", "area_percent_of_strongest": 10, "kinetic_energy_and_motion": "O 90%"}, {"frequency_cm-1": 266, "symmetry": "A1", "area_percent_of_strongest": 29, "kinetic_energy_and_motion": "O 47%, Y 28%, Sc 20%"}, {"frequency_cm-1": 267, "symmetry": "A2", "area_percent_of_strongest": 5, "kinetic_energy_and_motion": "O 91%"}, {"frequency_cm-1": 270, "symmetry": "B2", "area_percent_of_strongest": 4, "kinetic_energy_and_motion": "O 53%, Y 35%"}, {"frequency_cm-1": 292, "symmetry": "A1", "area_percent_of_strongest": 18, "kinetic_energy_and_motion": "O 71%, Y 22%"}, {"frequency_cm-1": 306, "symmetry": "B2", "area_percent_of_strongest": 19, "kinetic_energy_and_motion": "O 87%"}, {"frequency_cm-1": 308, "symmetry": "A1", "area_percent_of_strongest": 50, "kinetic_energy_and_motion": "O 77%, Y 16%"}, {"frequency_cm-1": 328, "symmetry": "A2", "area_percent_of_strongest": 12, "kinetic_energy_and_motion": "O 92%"}, {"frequency_cm-1": 330, "symmetry": "B1", "area_percent_of_strongest": 3, "kinetic_energy_and_motion": "O 92%"}, {"frequency_cm-1": 349, "symmetry": "B2", "area_percent_of_strongest": 17, "kinetic_energy_and_motion": "O 98%"}, {"frequency_cm-1": 378, "symmetry": "B2", "area_percent_of_strongest": 18, "kinetic_energy_and_motion": "O 88%"}, {"frequency_cm-1": 388, "symmetry": "B2", "area_percent_of_strongest": "<1", "kinetic_energy_and_motion": "O 91%"}, {"frequency_cm-1": 390, "symmetry": "A1", "area_percent_of_strongest": 54, "kinetic_energy_and_motion": "O 89%"}, {"frequency_cm-1": 412, "symmetry": "A1", "area_percent_of_strongest": 25, "kinetic_energy_and_motion": "O 96%"}, {"frequency_cm-1": 430, "symmetry": "A1", "area_percent_of_strongest": 8, "kinetic_energy_and_motion": "O 78%, Sc 21%"}, {"frequency_cm-1": 439, "symmetry": "A1", "area_percent_of_strongest": 3, "kinetic_energy_and_motion": "O 97%"}, {"frequency_cm-1": 464, "symmetry": "B2", "area_percent_of_strongest": 5, "kinetic_energy_and_motion": "O 89%"}, {"frequency_cm-1": 484, "symmetry": "B2", "area_percent_of_strongest": 5, "kinetic_energy_and_motion": "O 91%"}, {"frequency_cm-1": 523, "symmetry": "A1", "area_percent_of_strongest": 18, "kinetic_energy_and_motion": "O 89%"}, {"frequency_cm-1": 528, "symmetry": "B1", "area_percent_of_strongest": 15, "kinetic_energy_and_motion": "O 76%, Sc 24%; stretches Sc–O"}, {"frequency_cm-1": 528, "symmetry": "A2", "area_percent_of_strongest": 27, "kinetic_energy_and_motion": "O 76%, Sc 24%; stretches Sc–O"}, {"frequency_cm-1": 532, "symmetry": "B2", "area_percent_of_strongest": 5, "kinetic_energy_and_motion": "O 95%"}, {"frequency_cm-1": 575, "symmetry": "A1", "area_percent_of_strongest": 29, "kinetic_energy_and_motion": "O 81%, Sc 19%; stretches Sc–O"}, {"frequency_cm-1": 636, "symmetry": "B2", "area_percent_of_strongest": 6, "kinetic_energy_and_motion": "O 70%, Sc 29%; stretches Sc–O"}], "optical_modes_by_where_symmetry_allows_them": {"Raman": "9A2", "Raman and infrared": "17A1 + 8B1 + 17B2"}, "mean_electronic_permittivity": 3.95}, "ground_state": {"method": "r²SCAN", "program": "dft", "energy_above_hull_meV_per_atom": 56, "magnetic_order": "none"}, "notes_on_the_results": {"notes": ["In the vibration at 55 cm⁻¹, with the largest move of an atom taken as 0.1 Å, the first-order changes of length include −0.06 to +0.08 Å for Sc–O (1.96 to 2.25 Å long, and changing most at 2.25) and −0.02 to +0.08 Å for Ba–O (2.57 to 2.95 Å long, and changing most at 2.77).", "For the three strongest lines, the sites with at least 15% of the kinetic energy are: Ba1 (47%) and Ba2 (32%) in the A1 line at 55 cm⁻¹; O4 (23%), O3 (19%), O1 (19%) and O2 (15%) in the A1 line at 390 cm⁻¹; O2 (45%) and Y (16%) in the A1 line at 308 cm⁻¹. An element's sites are numbered in the structure's order."]}, "run_times": {"this_property": ["r²SCAN DFPT Γ-point phonons, permittivity and Born charges with their ground state (18 atoms, 40 k-points, further k-points of its own for the field's response): 46 s on 16 vCPUs (AMD EPYC).", "r²SCAN DFPT Raman tensors and χ⁽²⁾ with their ground state (18 atoms, 12 k-points, 48-point k-mesh for the density and further k-points of its own for the field's response): 74 s on 16 vCPUs (AMD EPYC).", "Together these used 32 vCPU-minutes."]}}